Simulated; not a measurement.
{"defect": "interstitial H", "place": "1.0 Å from the electrode's outer plane at interface 1", "stack": "amorphous SiO₂ between Mo(110) electrodes with 1.8 more O per nm²", "series": ["Interstitial H, in a stack of amorphous SiO₂ between Mo(110) electrodes with 1.8 more O per nm², by its depth", "Interstitials at interface 1, in a stack of amorphous SiO₂ between Mo(110) electrodes with 1.8 more O per nm², by the element", "Interstitial H at the interface, for amorphous SiO₂ between electrodes, by the electrode"], "model": "The clean cell has 210 atoms and an area of 112 Å², with sides of 10.3 and 10.9 Å. It repeats the electrode and the oxide with no vacuum, so it's a shorted capacitor with two interfaces, whose outer planes of metal are 19.5 Å apart. The electrode is 5 atomic planes of bcc Mo(110). It has r²SCAN's lattice. The oxide has 2 O atoms beyond its formula for each interface. The learned potential PET-MAD melted the oxide and cooled it over 19 ps to its bulk's density, with springs that kept the electrode whole, the silica fully bonded and the layers from mixing. r²SCAN took the lowest of 2 such stacks, tried 14 local disturbances on it (none of the last round lowered it by over 0.06 eV), and relaxed its atoms and period. It is one model, and a real interface has many structures. A barrier comes from a straight line through the oxide's inner potentials, extended towards the metal, though in a glass they can bend. ", "method": "Plane-wave PAW DFT, with waves that fade out about a cutoff of 510 eV and end at 561, a shifted 2×2×1 k-mesh and 0.2 eV of Gaussian smearing, extrapolated to none. The meta-GGA r²SCAN relaxed all the atoms. The screened hybrid HSE06, the meta-GGA LAK and the GGA PBEsol are single points on its structures. Each functional's last run had a search for lower electronic states, and a free spin unless a note says otherwise. A hybrid gives the oxide the widest gap of these, and is the least suited to the metal. The learned potential PET-MAD tried it in 14 voids of this region, and relaxed 23 more starts around the best. r²SCAN relaxed 5 of the resulting forms. Before r²SCAN's lowest form was chosen, another learned potential relaxed 64 distortions of the best so far, which gave no new form to try. The lattice is the clean stack's. Every formation energy includes r²SCAN's step to a 4×4×1 mesh, which is +0.01 eV. The oxide's band edges are its bulk's in the same functional, lined up by the potential at its inner atoms. A glass's lie in the tails of its bands. The cell is neutral, so any charge on the defect comes from the electrodes, whose Fermi level sets it. Every value is for this cell's 8.9 × 10¹³ defects per cm², with no correction to a lone defect. Inside the oxide that density favours smaller charges, lowers a positive defect's levels and raises a negative one's. No value has vibrations or temperature.", "known_errors": "Against 10 measured barriers for electrons, in stacks with stoichiometric interfaces, HSE06 was 1.34 eV off on average (42% of their size), mostly too low. That failed our check, as it did no better between like cases than predicting no change. Against 8 measured barriers for electrons, in stacks with oxidised interfaces, HSE06 was 0.80 eV off on average (25% of their size), mostly too low. That failed our check, as it did no better between like cases than predicting no change. A defect's shift of the barrier had the measured sign in 9 of 9 cases in HSE06, as a median over sites, though 7 of those medians were under 0.1 eV. No formation energy or size of a shift was checked. Where this model's barriers differ from a real gate's, a defect inside the oxide can take another charge there, and its energy differs by about its charge times that. In r²SCAN, doubling the cell's area (at one k-point) lowered the formation energies of charged defects inside the oxide by 0.07 to 0.21 eV in HfO₂ (four cases, averaging 3.5% of their mean size) and by 0.4 to 0.5 eV in SiO₂ (three, 23%). It moved two in amorphous Al₂O₃ by −0.1 and +0.7 eV, the second of which had rebuilt the small cell's glass, and two at an interface by up to 0.06 eV. A harder search, from other random starts, agreed within 0.02 eV in 22 of 23 sampled cases, and lowered one O vacancy in a glass by 1.4 eV (23%). Both used only PET-MAD. Further starts from another learned potential lowered 5 of 50 cases by over 0.1 eV, by a median of 0.4 eV (19%) and up to 4.8, and the method says whether this case had those. No search annealed, so a lower form can still be missed, above all in a glass.", "conventions": "A formation energy exchanges atoms with H₂ molecules. Edges and peaks count from the Fermi level, and the near atoms' places from the defect, with z rising through the oxide from interface 1 to 2. The barrier runs from the Fermi level to the oxide's conduction edge. The bands' shift fades towards a far electrode because the two are shorted. The barrier's shift follows that of the bands back to the nearer interface, and a positive one raises the electrode's effective work function. A peak is one in the density of Kohn–Sham states on the oxide's atoms near the defect, between −5 and +2.8 eV, and isn't a charge transition level. An orbital of both spins that lay wholly on those atoms would count as two states.", "formation_energy_eV": {"HSE06": -0.77, "LAK": -0.69, "r²SCAN": -0.72, "PBEsol": -0.82}, "electron_barrier_of_the_clean_interface_eV": {"HSE06": 3.04, "LAK": 2.46, "r²SCAN": 2.7, "PBEsol": 2.35}, "shift_of_that_barrier_eV": {"HSE06": 0.03, "LAK": 0.03, "r²SCAN": 0.02, "PBEsol": 0.02}, "agreement_of_the_functionals": {"formation_energy": "the same sign in all, with a spread of 0.13 eV, or 17% of its mean size", "shift_of_the_barrier": "within 0.02 eV of zero in some, with a spread of 0.01 eV"}, "relaxed_structure": {"r²SCAN": {"bonds_angstrom": {"H211": {"Mo76": 1.92, "Mo80": 2.0, "Mo65": 2.06}}, "largest_move_of_a_host_atom_angstrom": {"within 5 Å": 0.05, "beyond": 0.04}, "near_atoms_angstrom": {"H211": [0.0, 0.0, 0.0], "Mo76": [-1.09, 1.11, -1.12], "Mo80": [1.62, 0.56, -1.04], "Mo65": [-0.83, -1.53, -1.11], "O182": [1.41, -2.33, 0.98], "Mo71": [1.71, -2.25, -0.95], "Mo49": [0.37, -0.58, -3.23], "O165": [3.22, 0.81, 0.5], "O193": [-0.16, 3.33, 0.7], "Mo79": [1.2, 3.18, -1.0], "O201": [-1.63, -0.85, 3.14], "Mo66": [-3.49, -0.88, -1.15], "O173": [2.68, -0.74, 2.62], "Si85": [1.94, -2.18, 2.48], "Mo59": [0.1, 2.17, -3.19], "Si114": [3.15, 0.72, 2.14], "Mo50": [-2.26, 0.12, -3.27]}}}, "other_minima_without_the_electronic_search": {"r²SCAN": [{"eV_higher": 0.04, "bonded_to": "three Mo"}, {"eV_higher": 0.1, "bonded_to": "three Mo"}]}, "electrons": {"HSE06": {"oxide_edges_nearest_the_defect_in_the_clean_stack_eV": {"valence": -4.43, "conduction": 3.04}, "those_edges_as_the_layer_of_defects_shifts_them_eV": {"valence": -4.41, "conduction": 3.06}, "peaks_that_it_adds_in_that_gap": "none found", "bader_electrons_gained_by_the_electrode": -0.43, "bader_charges": {"H211": -0.46, "Mo76": 0.17, "Mo80": 0.34, "Mo65": 0.21}, "their_changes_from_the_clean_stack": {"Mo76": 0.16, "Mo80": 0.13, "Mo65": 0.14}, "spin_on_the_near_atoms_muB": 0.0, "shift_of_the_oxide's_bands_eV_by_distance_from_that_interface": {"4 Å": 0.03, "7 Å": 0.02, "10 Å": 0.02, "13 Å": 0.01, "16 Å": 0.0}}, "LAK": {"oxide_edges_nearest_the_defect_in_the_clean_stack_eV": {"valence": -3.76, "conduction": 2.46}, "those_edges_as_the_layer_of_defects_shifts_them_eV": {"valence": -3.74, "conduction": 2.48}, "peaks_that_it_adds_in_that_gap": "none found", "bader_electrons_gained_by_the_electrode": -0.5, "bader_charges": {"H211": -0.52, "Mo76": 0.18, "Mo80": 0.35, "Mo65": 0.2}, "their_changes_from_the_clean_stack": {"Mo76": 0.18, "Mo80": 0.16, "Mo65": 0.15}, "spin_on_the_near_atoms_muB": 0.0, "shift_of_the_oxide's_bands_eV_by_distance_from_that_interface": {"4 Å": 0.02, "7 Å": 0.02, "10 Å": 0.01, "13 Å": 0.01, "16 Å": 0.0}}, "r²SCAN": {"oxide_edges_nearest_the_defect_in_the_clean_stack_eV": {"valence": -3.66, "conduction": 2.7}, "those_edges_as_the_layer_of_defects_shifts_them_eV": {"valence": -3.64, "conduction": 2.72}, "peaks_that_it_adds_in_that_gap": "none found", "bader_electrons_gained_by_the_electrode": -0.45, "bader_charges": {"H211": -0.47, "Mo76": 0.18, "Mo80": 0.34, "Mo65": 0.21}, "their_changes_from_the_clean_stack": {"Mo76": 0.16, "Mo80": 0.14, "Mo65": 0.14}, "spin_on_the_near_atoms_muB": 0.0, "shift_of_the_oxide's_bands_eV_by_distance_from_that_interface": {"4 Å": 0.02, "7 Å": 0.01, "10 Å": 0.01, "13 Å": 0.01, "16 Å": 0.0}}, "PBEsol": {"oxide_edges_nearest_the_defect_in_the_clean_stack_eV": {"valence": -3.28, "conduction": 2.35}, "those_edges_as_the_layer_of_defects_shifts_them_eV": {"valence": -3.27, "conduction": 2.36}, "peaks_that_it_adds_in_that_gap": "none found", "bader_electrons_gained_by_the_electrode": -0.39, "bader_charges": {"H211": -0.41, "Mo76": 0.16, "Mo80": 0.33, "Mo65": 0.2}, "their_changes_from_the_clean_stack": {"Mo76": 0.15, "Mo80": 0.12, "Mo65": 0.12}, "spin_on_the_near_atoms_muB": 0.0, "shift_of_the_oxide's_bands_eV_by_distance_from_that_interface": {"4 Å": 0.01, "7 Å": 0.01, "10 Å": 0.01, "13 Å": 0.0, "16 Å": 0.0}}}, "run_times": ["survey of an interstitial's places with the learned potential PET-MAD (211 atoms): 74 s on 16 vCPUs (AMD EPYC).", "search of the defect's forms with the learned potential PET-MAD (211 atoms): 315 s on 16 vCPUs (Intel Xeon).", "relaxation with r²SCAN, 6 runs (210 to 211 atoms): 91 to 249 s each on 16 vCPUs (AMD EPYC).", "single point with r²SCAN, 4 runs (210 to 211 atoms): 262 to 969 s each on 16 vCPUs (AMD EPYC).", "relaxations with a learned potential, and not DFT (211 atoms): 10 s on one shared H100.", "single point with HSE06 (210 atoms): 191 s on one H200.", "single point with HSE06 (211 atoms): 234 s on one H100.", "single point with LAK, 2 runs (210 to 211 atoms): 1,260 to 1,392 s each on 16 vCPUs (AMD EPYC).", "single point with PBEsol, 2 runs (210 to 211 atoms): 340 to 463 s each on 16 vCPUs (AMD EPYC)."]}